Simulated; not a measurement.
{"formula": "ZnMnP2O7", "space_group": "P2_1/c", "property": "Bader charges", "method": {"name": "r²SCAN+U (U = 1.7 eV on Mn), with Bader's analysis of the density", "program": "our DFT code", "known_error": "In our tests on over 100 crystals, our DFT code's and VASP's mean charges of an element differed by 0.01 e in the median, and by about 0.3 e at most, in perchlorates, where our DFT code's match a calculation with all the electrons."}, "notes": ["Sites are numbered by element in the order of the structure's list, and are given only where an element's atoms differ by 0.05 e or more.", "A Bader charge is not an oxidation state: in a salt it's usually smaller, and in an alloy it also counts how the atoms share the space.", "Our own script averages the atoms' charges, and gives any maximum of the density on a bond between two like atoms of a non-metal or metalloid to those atoms.", "The remaining notes are on the crystal's structure and ground state.", "In our tests on oxides of divalent Mn or Ni, the gap in r²SCAN with a U was mostly too narrow, by up to 1.8 eV.", "r²SCAN+U can choose the wrong magnetic order, or give one to a crystal that really has none."], "structure": {"cell": {"a": 7.05, "b": 8.489, "c": 9.085, "beta": 112.68}, "sites": [["Zn", "4e", 0.1975, 0.0603, 0.3154], ["Mn", "4e", 0.2637, 0.068, 0.8946], ["P", "4e", 0.0315, 0.7199, 0.9682], ["P", "4e", 0.4356, 0.7362, 0.2549], ["O", "4e", 0.0115, 0.0887, 0.6547], ["O", "4e", 0.0445, 0.6182, 0.3985], ["O", "4e", 0.1235, 0.2248, 0.4519], ["O", "4e", 0.2494, 0.6728, 0.0983], ["O", "4e", 0.3817, 0.24, 0.296], ["O", "4e", 0.3809, 0.6047, 0.7987], ["O", "4e", 0.466, 0.61, 0.3813]], "relaxed_in": "r²SCAN+U (U = 1.7 eV on Mn)", "starting_structure": "a calculated one from the Materials Project"}, "values": {"mean_charges_e": {"Zn": 1.46, "Mn": 1.62, "P": 3.89, "O": -1.55}, "charges_of_unlike_sites_e": {"O1": -1.54, "O2": -1.54, "O3": -1.54, "O4": -1.62, "O5": -1.53, "O6": -1.54, "O7": -1.56}, "mean_basin_volumes_Å3": {"Zn": 10.0, "Mn": 10.4, "P": 2.7, "O": 14.2}}, "ground_state": {"method": "r²SCAN+U", "program": "our DFT code", "energy_above_hull_meV_per_atom": 0, "magnetic_order": "antiferromagnetic"}, "run_times": {"this_property": ["Our DFT code, r²SCAN+U single point with Bader charges (44 atoms, 72 k-points, spin-polarised): 84 s on 16 vCPUs (AMD EPYC)."]}}